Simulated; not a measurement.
{"formula": "C7H16N2O4S", "space_group": "P-1", "property": "relaxed structure and formation energy", "method": {"name": "r²SCAN+rVV10", "program": "dft", "known_error": "On molecular and organic crystals with hydrogen in our tests, none with a Hubbard U, it put 14 formation energies 0.1 eV per atom below their measured enthalpies, and made volumes 5% too small, on average. Its competing phases and elements may have used any of our builds. Put on one zero, their energies agreed within 0.13 meV per atom in nine of ten, but about one magnetic run in fifty ended in another state."}, "notes": ["The hull is built from a list of measured and predicted phases of these elements, in the same method. Most of those were relaxed by a learned potential and then loosely by DFT, which in a few left the potential's cell as it was.", "The formation energy leaves out zero-point energy, which matters with so much hydrogen, and in our tests those of compounds rich in N–H bonds lay 0.06 to 0.19 eV per atom below their measured enthalpies.", "The cohesive energy is relative to free atoms, and not to free molecules.", "An organic compound can lie far above the hull and still keep, since its bonds change only over high barriers.", "The groups are judged by their atoms' distances, and leave out bonds to metals.", "A label such as C1 counts that element's sites, in the structure's order.", "The formation energy is relative to graphite, H₂ molecules, O₂ molecules, N₂ molecules and orthorhombic S₈.", "Our list of phases has no other structure of this formula, so none was compared.", "In a crystal of molecules, the gap in r²SCAN+rVV10 was typically 35 to 45% narrower than by G₀W₀ in our tests."], "structure": {"cell": {"a": 5.627, "b": 8.385, "c": 10.847, "alpha": 75.58, "beta": 75.47, "gamma": 79.81}, "sites": [["C", "2i", 0.0398, 0.1166, 0.268], ["C", "2i", 0.0495, 0.1359, 0.1247], ["C", "2i", 0.0773, 0.262, 0.4354], ["C", "2i", 0.1836, 0.7047, 0.4881], ["C", "2i", 0.3346, 0.3199, 0.2115], ["C", "2i", 0.3393, 0.3358, 0.0688], ["C", "2i", 0.352, 0.1619, 0.9164], ["H", "2i", 0.0278, 0.0158, 0.1097], ["H", "2i", 0.0449, 0.629, 0.7354], ["H", "2i", 0.105, 0.7735, 0.904], ["H", "2i", 0.1403, 0.9116, 0.6725], ["H", "2i", 0.1818, 0.02, 0.3011], ["H", "2i", 0.1656, 0.1388, 0.4731], ["H", "2i", 0.1692, 0.7055, 0.3888], ["H", "2i", 0.187, 0.3539, 0.441], ["H", "2i", 0.2067, 0.4427, 0.0375], ["H", "2i", 0.2667, 0.5808, 0.5304], ["H", "2i", 0.3328, 0.0355, 0.9139], ["H", "2i", 0.3627, 0.4368, 0.2291], ["H", "2i", 0.4837, 0.8111, 0.4261], ["H", "2i", 0.4744, 0.2218, 0.2453], ["H", "2i", 0.4559, 0.8157, 0.1269], ["H", "2i", 0.4763, 0.6399, 0.9882], ["O", "2i", 0.087, 0.7085, 0.1391], ["O", "2i", 0.2526, 0.4622, 0.7764], ["O", "2i", 0.2516, 0.2221, 0.6858], ["O", "2i", 0.3267, 0.8279, 0.4883], ["N", "2i", 0.0894, 0.2743, 0.2935], ["N", "2i", 0.2881, 0.1822, 0.0481], ["S", "2i", 0.1763, 0.2952, 0.8018]], "relaxed_in": "r²SCAN+rVV10", "before_relaxation": {"source": "a measured one from the Crystallography Open Database", "space_group": "P-1", "cell": {"a": 5.735, "b": 8.608, "c": 10.963, "alpha": 75.05, "beta": 74.96, "gamma": 79.49}, "sites": [["C", "2i", 0.0316, 0.1287, 0.2662], ["C", "2i", 0.0444, 0.1492, 0.1238], ["C", "2i", 0.0779, 0.2653, 0.4325], ["C", "2i", 0.1758, 0.7024, 0.4897], ["C", "2i", 0.3339, 0.3182, 0.2091], ["C", "2i", 0.3406, 0.3345, 0.0677], ["C", "2i", 0.3477, 0.1651, 0.9178], ["H", "2i", 0.014, 0.053, 0.1137], ["H", "2i", 0.016, 0.641, 0.7313], ["H", "2i", 0.077, 0.765, 0.9018], ["H", "2i", 0.119, 0.894, 0.6841], ["H", "2i", 0.15, 0.041, 0.294], ["H", "2i", 0.15, 0.159, 0.4639], ["H", "2i", 0.156, 0.703, 0.408], ["H", "2i", 0.176, 0.342, 0.4325], ["H", "2i", 0.23, 0.4287, 0.0404], ["H", "2i", 0.251, 0.6, 0.527], ["H", "2i", 0.33, 0.055, 0.9182], ["H", "2i", 0.362, 0.417, 0.2248], ["H", "2i", 0.434, 0.811, 0.44], ["H", "2i", 0.446, 0.229, 0.2372], ["H", "2i", 0.487, 0.8174, 0.12], ["H", "2i", 0.498, 0.647, 0.9829], ["O", "2i", 0.0778, 0.7156, 0.142], ["O", "2i", 0.242, 0.4566, 0.7819], ["O", "2i", 0.2645, 0.2259, 0.6884], ["O", "2i", 0.3133, 0.8261, 0.4841], ["N", "2i", 0.09, 0.2793, 0.291], ["N", "2i", 0.2842, 0.1858, 0.0486], ["S", "2i", 0.1785, 0.2936, 0.8032]]}}, "values": {"formation_energy_eV_per_atom": -0.391, "energy_above_hull_meV_per_atom": 174, "cohesive_energy_eV_per_atom": 4.24, "band_gap_eV": 4.93, "gap_is_direct": false, "least_direct_gap_eV": 5.03, "density_g_per_cm3": 1.56, "volume_Å3_per_atom": 7.94, "magnetic_order": "none", "covalent_groups_of_non_metals_per_formula_unit": {"C7H16N2O4S": 1}, "dimensions_of_bonding": 0, "is_polar": false, "nearest_neighbours_Å": {"H–O": 0.98, "H–N": 1.05, "C–H": 1.09, "C–N": 1.43, "O–S": 1.46}, "neighbours": {"C1, C2, C3, C5 and C6": "2 H at 1.09 to 1.10 Å (108 to 109° apart), 1 N at 1.45 to 1.50 Å and 1 C at 1.51 Å (N–C–C 110 to 113°)", "C4": "2 H at 1.10 Å (108° apart), 1 O at 1.42 Å and 1 C at 1.51 Å (O–C–C 110°)", "C7": "2 H at 1.09 Å (109° apart), 1 N at 1.43 Å and 1 S at 1.82 Å (N–C–S 118°)", "H1, H3, H4, H5, H6, H7, H8, H9, H10, H11, H12, H14, H15 and H16": "1 C at 1.09 to 1.10 Å", "H2": "1 N at 1.05 Å, facing 1 O at 1.70 Å (N–H···O 175°)", "H13": "1 O at 0.98 Å, facing 1 O at 1.70 Å (O–H···O 177°)", "O1, O2 and O3": "1 S at 1.46 to 1.48 Å", "O4": "1 H at 0.98 Å and 1 C at 1.42 Å", "N1": "1 H at 1.05 Å and 3 C at 1.50 Å", "N2": "3 C (1 at 1.43 and 2 at 1.45 Å)", "S": "3 O (1 at 1.46, 1 at 1.47 and 1 at 1.48 Å) and 1 C at 1.82 Å"}, "lowest_mixture_of_other_formulas": [{"formula": "H2O", "space_group": "R-3", "share_of_atoms": 0.4, "formation_energy_eV_per_atom": -1.067, "structure_is_from": "the Materials Project"}, {"formula": "(NH4)2S", "space_group": "Fm-3m", "share_of_atoms": 0.367, "formation_energy_eV_per_atom": -0.377, "structure_is_from": "OQMD"}, {"formula": "C", "share_of_atoms": 0.233}], "energy_above_that_mixture_meV_per_atom": 174}, "measured": ["Measured at 298 K: a = 5.735 Å, b = 8.608 Å, c = 10.963 Å, α = 75.05°, β = 74.96° and γ = 79.49° (Long et al., Beilstein journal of organic chemistry, 2010; COD 4029746). The relaxed volume is 5.0% smaller. In the measured cell, the relaxed fractional coordinates put every atom but H within 0.12 Å of its measured place, and every H within 0.33 Å. A measured place of H is often rough, above all where it was found with X-rays, which hardly see H and put it too near the atom that it is bonded to."], "notes_on_the_results": {"notes": ["DFT reaches this structure both by itself and after a learned potential has taken the relaxation's first steps. No distortion of lower symmetry was looked for, except any that an order of spins or orbitals brings, so the crystal may be unstable against one.", "The strongest bonds, judged by their lengths, form separate C₇H₁₆O₄N₂S groups, and the shortest contact between those is H–O at 1.70 Å. Between atoms other than H it is O–O at 2.68 Å.", "No moments survive from a start with parallel spins.", "The band gap is indirect, from the zone-boundary point k = (0, 0.5, 0.5) to Γ. The least direct gap lies at a point near k = (0.08, −0.18, 0.14). Here k is in the reciprocal axes of the conventional cell."]}, "run_times": {"relaxation_and_ground_state": ["The learned potential PET-MAD, first guess at the structure, which DFT may not use (60 atoms): 36 s on 4 vCPUs (AMD EPYC).", "r²SCAN+rVV10 single point, 2 runs (60 atoms, 24 k-points, spin-polarised): 14 to 15 s each on 16 vCPUs (AMD EPYC).", "r²SCAN+rVV10 relaxation, 3 runs (60 atoms): from 21 s (84 k-points, 2 steps) to 38 s (24 k-points, 15 steps) on 16 vCPUs (AMD EPYC), summing to 91 s.", "r²SCAN+rVV10 single point with band energies, 3 runs (60 atoms, 24 k-points): from 10 s (bands at 15 k-points) to 21 s (bands at 110 k-points) on 16 vCPUs (AMD EPYC), summing to 45 s.", "Together these used 46 vCPU-minutes."]}}